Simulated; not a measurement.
{"material": "amorphous Zn₇₄Mg₁₅Zr₁₁ oxide", "nominal_atomic_percent": {"Mg": 7.11, "O": 52.61, "Zn": 35.07, "Zr": 5.21}, "how_its_cells_were_made": "The learned potential PET-MAD-S 1.6 cooled 6 melts of about 99 atoms (starting temperature 2400 to 2700 K) at 55 to 160 K/ps, with its pressure corrected to DFT's, to 45% of their starting temperature, and then to 300 K in a few ps. VASP, in r²SCAN+rVV10 without spin, then relaxed each glass's atoms and volume at 0 K. Springs kept the hot anions from pairing. So fast a quench leaves more disorder than a real glass has, and the composition may really crystallise or unmix.", "cell": "Number 1 of 6. One cell's values scatter about the glass's.", "atoms_in_the_cell": {"Mg": 7, "O": 52, "Zn": 35, "Zr": 5}, "structure": {"method": "A learned potential's quench, last relaxed in r²SCAN+rVV10 by our DFT code.", "cubic_cell_side_angstrom": 10.631, "positions_angstrom": {"Mg": [[6.56, 10.03, 2.23], [2.29, 1.24, 7.98], [0.5, 4.6, 6.32], [7.75, 7.51, 4.04], [6.95, 10.63, 5.06], [3.66, 10.24, 10.59], [10.04, 5.52, 9.45]], "O": [[9.63, 9.06, 0.68], [5.24, 10.51, 3.92], [1.01, 10.32, 8.09], [6.21, 1.75, 5.75], [0.57, 8.74, 3.13], [8.35, 3.8, 2.01], [10.57, 3.08, 5.04], [10.24, 0.78, 3.02], [9.33, 3.73, 9.91], [1.36, 4.87, 9.81], [2.79, 8.03, 4.99], [5.02, 4.6, 5.27], [3.06, 3.46, 1.19], [8.97, 8.84, 8.59], [2.33, 5.1, 6.69], [1.16, 6.42, 1.91], [8.0, 4.27, 4.8], [9.87, 5.58, 7.48], [3.01, 2.31, 4.65], [0.97, 2.68, 7.65], [8.84, 6.44, 2.8], [3.69, 8.45, 2.14], [8.87, 1.5, 7.93], [0.26, 5.69, 4.63], [3.75, 6.72, 10.36], [6.13, 1.13, 8.77], [8.05, 7.06, 5.94], [4.03, 3.3, 7.85], [1.91, 9.33, 0.26], [3.13, 1.32, 9.72], [7.68, 0.71, 1.1], [6.56, 9.62, 6.71], [1.02, 0.33, 5.2], [3.44, 0.11, 6.74], [0.47, 3.47, 2.44], [8.83, 0.31, 5.68], [6.02, 3.47, 10.59], [0.32, 7.32, 9.55], [8.2, 6.14, 10.29], [0.03, 8.57, 5.88], [5.59, 2.83, 2.8], [0.15, 1.39, 0.13], [6.68, 8.6, 0.82], [5.05, 0.32, 1.11], [4.91, 9.41, 9.36], [5.69, 5.79, 1.97], [8.0, 9.43, 3.65], [5.8, 7.53, 4.38], [7.07, 4.17, 7.74], [5.03, 6.65, 7.33], [2.54, 7.92, 7.8], [2.4, 0.92, 2.35]], "Zn": [[4.78, 2.38, 9.51], [4.39, 1.08, 5.31], [2.03, 1.9, 0.59], [4.44, 7.71, 8.82], [2.44, 7.46, 0.97], [6.3, 7.75, 6.36], [7.62, 5.6, 1.45], [6.37, 3.25, 4.53], [10.23, 2.28, 9.04], [2.33, 3.96, 8.48], [5.14, 7.49, 1.04], [10.07, 1.73, 6.37], [4.35, 8.75, 3.93], [4.35, 1.36, 2.56], [8.07, 8.09, 10.24], [2.06, 6.56, 9.13], [7.49, 4.33, 9.64], [7.1, 2.21, 7.47], [1.67, 4.71, 1.19], [1.29, 7.11, 4.0], [9.83, 3.01, 0.98], [4.79, 4.15, 1.38], [8.19, 5.17, 6.52], [6.39, 10.58, 10.33], [9.52, 0.29, 1.3], [10.15, 7.57, 1.85], [3.3, 6.71, 6.35], [8.27, 10.29, 7.54], [3.35, 3.72, 5.81], [2.01, 9.68, 2.26], [5.29, 4.73, 7.31], [5.35, 5.77, 3.85], [5.11, 10.42, 7.73], [6.98, 2.46, 1.43], [9.57, 7.51, 7.11]], "Zr": [[0.26, 9.24, 9.67], [1.82, 9.36, 6.46], [9.92, 9.9, 4.36], [9.6, 4.53, 3.63], [1.18, 1.92, 3.79]]}}, "density": {"method": "The volume that VASP's r²SCAN+rVV10 gave after the learned potential's quench.", "known_error": "It was 4% from the measured density (root mean square) in 45 oxide glasses and dense films.", "g_per_cm3": 5.18}, "thermal_conductivity": {"method": "Calculated by the harmonic theory of Allen and Feldman, in r²SCAN+rVV10 without spin, by our plane-wave PAW DFT code. That relaxed the cell's atoms again at its volume, to 0.003 eV/Å, and found its force constants by perturbation theory, at 500 eV and Γ. They were interpolated to 4×4×4 wavevectors, with the long-ranged forces of the Born charges. A mode's diffusivity sums its couplings to the others by the heat flux, and we gave that sum's delta function a Gaussian's standard deviation of 1 meV, which is four spacings of the lower half of the modes. The modes have Bose–Einstein statistics, and the structure is frozen at every temperature. Anharmonicity, the long free paths of sound waves, any electrons' heat and a film's interfaces are left out.", "known_error": "It usually reads low, and it failed its check on films. For about 55 bulk oxide glasses at room temperature, it gave a median 0.8 of the measured value, and 0.65 to 1.1 for eight in ten. About a quarter of those were measured as diffusivities, which we multiplied by our own heat capacities. For 19 oxide and nitride films the median was 0.8 too, but that range was 0.5 to 1.6, and it predicted the changes between one laboratory's films no better than assuming none. In–Zn and In–Ga–Zn oxides read 0.45 to 0.75, and no oxide of Hf or Zr could be checked. Other temperatures are nearly unchecked, and the cold values can be much lower still, as Si₃N₄'s was at 100 K.", "at_300_k_w_per_m_k": 0.828, "along_x_y_and_z_at_300_k_w_per_m_k": [0.831, 0.826, 0.827], "by_temperature_w_per_m_k": {"100 K": 0.483, "150 K": 0.625, "200 K": 0.72, "250 K": 0.784, "300 K": 0.828, "400 K": 0.88, "500 K": 0.908, "600 K": 0.925}}, "dielectric_response": {"method": "Perturbation theory in r²SCAN+rVV10 by our DFT code, on a shifted 2×2×2 mesh, with the ions' part from the harmonic modes at Γ. One soft mode can dominate that part in a cell.", "known_error": "These weren't themselves checked against measurements. In 356 oxide cells both constants were a median 2% above those of a method in VASP, whose static constant erred by about 25% against measured oxides. That one was 1.6 to 1.8 times too high for five of nine films with much La or Zr, and only 0.4 to 0.6 of the four highest measured constants, those of Nb₂O₅, SrTa₂O₆, LaLuO₃ and a bismuth borate.", "electronic_dielectric_constant": 4.05, "static_dielectric_constant": 13.6, "mean_born_charges_e": {"Mg": 2.03, "O": -2.15, "Zn": 2.08, "Zr": 4.94}}, "notes_on_the_results": {"remarks": ["1 of the 6 melts showed Bragg peaks at first, and ended amorphous only when cooled again, faster."]}, "run_times": ["r²SCAN+rVV10 relaxation, perturbation theory with a field and Allen–Feldman sums in our DFT code (99 atoms): 601 s on 16 vCPUs (AMD EPYC)."]}